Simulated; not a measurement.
{"formula": "Fr2SbCl5", "space_group": "I4mm", "property": "refractive index and optical absorption", "method": {"name": "r²SCAN+rVV10 by independent particles, moved to HSE06's gap, without excitons, local fields, phonons or spin–orbit coupling", "program": "dft", "known_error": "In our tests on 54 crystals with direct gaps over 1.2 eV, it missed the refractive index measured below the gap by 3% on average, while Abbe numbers were about a quarter too high, and absorption near the edge was often only half the measured."}, "notes": ["If p, d or f levels of Sb form a band edge, spin–orbit coupling mixes them, which can brighten a weak or forbidden transition, though not one that parity forbids.", "The onsets share the error of HSE06's gap. In our tests on 31 oxides and halides of Zn, Cd, Ga, In, Ge, Sn or Sb, HSE06's gap was nearly always narrower than the measured one, by 0.55 eV on average.", "Coordinates of k are in the reciprocal axes of the conventional cell.", "The remaining notes are on the crystal's structure and ground state.", "Nearly all the compounds of Fr from which the hull is built are copies of like elements' compounds, so a missing competing phase is likelier than usual.", "The gap of a halide in r²SCAN+rVV10 is typically 25 to 35% too narrow, by our tests."], "structure": {"cell": {"a": 7.753, "c": 9.483}, "sites": [["Fr", "4b", 0, 0.5, 0], ["Sb", "2a", 0, 0, 0.2369], ["Cl", "2a", 0, 0, 0.4884], ["Cl", "8c", 0.2391, 0.2391, 0.2517]], "relaxed_in": "r²SCAN+rVV10", "starting_structure": "a guess, made by putting other elements into another crystal's structure, with its cell estimated from like compounds, by learned potentials and a fit to DFT's volumes"}, "values": {"refractive_index_at_long_wavelengths": 1.81, "electronic_permittivity": 3.28, "refractive_index_at_589_nm": 1.86, "refractive_index_at_589_nm_by_polarisation": {"across c": 1.9, "along c": 1.77}, "birefringence_at_long_wavelengths": 0.109, "birefringence_at_589_nm": 0.13, "abbe_number": 24, "onset_of_direct_absorption_at_1_per_μm_eV": 4.35, "onset_above_band_gap_eV": 0.38, "onset_of_direct_absorption_at_10_per_μm_eV": 4.39, "direct_absorption_at_589_nm_per_μm": 0, "efficiency_of_an_ideal_solar_cell_0.5_μm_thick_by_direct_absorption_percent": 0.0}, "ground_state": {"method": "r²SCAN+rVV10", "program": "dft", "energy_above_hull_meV_per_atom": 21, "magnetic_order": "none"}, "notes_on_the_results": {"notes": ["Every transition is moved up by 0.67 eV, which makes the least direct gap 4.35 eV, as in HSE06. The band gap in HSE06 is 3.97 eV, and without phonons nothing is absorbed between the two.", "The transition across r²SCAN+rVV10's least direct gap, at the zone-boundary point k = (0.5, 0, 0.5), is weak: its Kane energy 2|p|²/m is 0.97 eV, as a mean over polarisations (1.2 across c and 0.52 along c). The first transition at that point whose mean Kane energy is 1 eV or more lies 0.93 eV higher. But absorption is strong just above that gap, so the transition across the least direct gap doesn't describe the edge.", "Up to 11 eV, the mean ε₂, smoothed by 0.1 eV, has 5 peaks, of which the lowest in energy and the most prominent are 1.2 at 4.5 eV, 5.8 at 5.4 eV, 3.6 at 6.9 eV and 2.7 at 7.9 eV.", "Spin–orbit coupling, which is left out, narrows the band gap by 0.05 eV, but hardly changes the least direct one."]}, "run_times": {"this_property": ["HSE06 single point with band energies (8 atoms, 16 k-points, bands at 2 k-points): 9 s on 16 vCPUs (AMD EPYC).", "r²SCAN+rVV10 single point with independent-particle optics, 2 runs (8 atoms, 75 k-points): 65 s (1 k-point for the optics, 23 empty bands) and 4.2 min (49 empty bands, k·p interpolation between the k-points) on 4 vCPUs (Intel Xeon).", "Together these used 24 vCPU-minutes."]}}